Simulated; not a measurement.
{"formula": "Mg2Ti3O8", "space_group": "C2/m", "property": "orbital make-up of the electronic states", "method": {"name": "r²SCAN, with Löwdin's projections of the states", "program": "our DFT code", "known_error": "In our tests on 61 crystals, our DFT code and VASP agreed within 0.05 eV on a centre and 1 point on a share nine times in ten, but another choice of orbitals often changes a share by 10 to 60% of itself, and typically moves a centre by 0.1 eV, or by 0.3 for an early metal's d and 0.7 for a metal's p."}, "notes": ["Our DFT code projects the states on free atoms' orbitals, made orthogonal by Löwdin's method, and our own script averages over energy, so counts and shares are approximate.", "A shell's centre is the mean energy of the middle 80% of its filled states, over all its element's atoms, and its marks are the means around their 10% and 90% points. Its count includes its share of the bonds, so a formally empty shell has one too.", "What a shell has below the lowest energy that is counted, as in the 2s bands of N, O and F, is left out, so its count can be short.", "Energies are from the valence-band top, and states are counted down to −12 eV. A shell may have gaps between its marks, so its centre is a mean and needn't be a level. Weight in a distant band can pull a mark far out, and the centre too.", "The shares of the highest filled and the lowest empty state are means over any states that are degenerate with them. Those within 0.3 eV can differ, since a flatter band nearby can outweigh that state.", "The rest of the states lies in shells that aren't named, such as most elements' outer s, or in no orbital, as between the atoms. Most metals' empty p shells aren't projected on, so their neighbours' counts and shares take in part of that weight.", "The remaining notes are on the crystal's structure and ground state.", "The gap in r²SCAN is typically 20 to 30% too narrow, by our tests."], "structure": {"cell": {"a": 10.329, "b": 5.924, "c": 4.931, "beta": 110.89}, "sites": [["Mg", "4i", 0.2763, 0, 0.8487], ["Ti", "2a", 0, 0, 0], ["Ti", "4h", 0, 0.267, 0.5], ["O", "4i", 0.1077, 0, 0.4168], ["O", "4i", 0.3946, 0, 0.5806], ["O", "8j", 0.1152, 0.2255, 0.9042]], "relaxed_in": "r²SCAN", "starting_structure": "a calculated one from the Alexandria database"}, "values": {"filled_shells": {"Ti 3d": {"electrons_per_atom": 2.0, "centre_eV": -3.18, "lower_mark_eV": -4.5, "upper_mark_eV": -1.5}, "O 2p": {"electrons_per_atom": 5.0, "centre_eV": -2.32, "lower_mark_eV": -4.1, "upper_mark_eV": -0.6}}, "shares_within_0.3_eV_of_the_valence_band_top_percent": {"O 2p": 96, "Ti 3d": 2, "the rest": 2}, "shares_within_0.3_eV_of_the_conduction_band_bottom_percent": {"Ti 3d": 84, "O 2p": 14, "the rest": 3}, "shares_of_the_highest_filled_state_percent": {"O 2p": 98, "Ti 3d": 1, "the rest": 2}, "shares_of_the_lowest_empty_state_percent": {"Ti 3d": 84, "O 2p": 14, "the rest": 2}}, "ground_state": {"method": "r²SCAN", "program": "our DFT code", "energy_above_hull_meV_per_atom": 62, "magnetic_order": "none"}, "notes_on_the_results": {"notes": ["The remaining notes are on the crystal's structure and ground state.", "Another structure of this formula, one from the Materials Project in space group P6_3mc, lies 14 meV per atom below the crystal."]}, "run_times": {"this_property": ["Our DFT code, r²SCAN single point with density of states (13 atoms, 150 k-points, 12×12×12 k-mesh for the density of states): 20 s on 16 vCPUs (AMD EPYC)."]}}